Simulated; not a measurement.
{"property": "binding of a point defect to a dislocation", "host": "BP", "host_structure": "zinc-blende", "dislocation": "30° Shockley partial", "burgers_vector": "1/6⟨112⟩, 1.85 Å long", "line": "⟨110⟩", "glide_plane": "{111}", "core": "P core", "form": "glide set, with its core atoms paired along the line", "defect": "Cd in place of B", "series": ["Substitutes for B, and its vacancy, at the 30° Shockley partial (P core) in BP, by defect", "Cd in place of B at the dislocations of BP, by dislocation"], "definition": "The defect's energy in the perfect crystal less that at its best place found at the core, each over the same cell without it, so that a positive value means attraction. The defect is defined by the atoms added and removed, and may take any shape. The main value has the Fermi level at the middle of each method's own gap, and on each side the charge that HSE06 makes stable there, among those found. The cores' own bands keep their filling.", "cell": "A periodic cell of 576 atoms, 12.8 Å long along the line, has two straight dislocations of opposite sign, joined by a ribbon of intrinsic stacking fault. Each lies 15 Å from the nearest other, and the cell was strained to cancel its mean stress, except along the line. The two cores are chemically unlike, and can carry opposite charges, which shifts each one's electrostatic potential. One dislocation takes the defect.", "method": "Plane-wave PAW DFT in our DFT code, at 0 K, with no vibrations or spin–orbit coupling. Every run has a cutoff of 330 eV (the middle of its fade, and below the program's default for many elements) and Gaussian smearing of 0.01 eV. r²SCAN relaxed the structures, at its own lattice. The values in HSE06 and a dielectric-dependent r²SCAN hybrid (11.4% exact exchange, which is 1/ε∞ in r²SCAN) are single points on those. Each supercell's energy follows our DFT code's search for lower electronic states, magnetic ones included. The reference is a perfect supercell of 576 atoms with the same length along the line. Forces are under 0.02 eV/Å, at the k-point (¼, ¼, ¼). Charged cells have Kumagai and Oba's correction, with r²SCAN's static permittivity (a mean of 8.8), and the two cells are aligned by the potential at the atoms farthest from the cores. A charge counts only where our own test finds its carriers bound to the defect, and not spread through the cell or along a core. A carrier that only a hybrid's own relaxation would trap is missed.", "search": "At the core the learned potential PET-MAD made 68 relaxations, from unlike sites and from random leaps. At each charge of the main search another learned potential relaxed 48 starts. DFT relaxed 11 structures: the lowest of those and some sites picked for their strain or bonding, and at other charges its own lowest and some with a bond opened. The perfect crystal was searched likewise, with 8 in DFT.", "known_errors": "This kind of calculation missed its small check against measurements. In Si, r²SCAN binds neutral O 44% and neutral B 90% more strongly than measured, and neutral Au 53% more weakly, though measurements average over sites. A weaker check of sites, mostly against images of nitride alloys, passed with 9 of 10: in eight cases in GaN, AlN and diamond (four from one experiment) r²SCAN puts the solute on the observed side of the core, as its size alone would, and in GaN it picks the dislocation that gathers more Al, but not the one that gathers more Mg. Binding energies in other hosts, and the charge levels, are unchecked. In 15 repeats, a cell with 1.8 times the atoms changed r²SCAN's binding by 0.025 eV (3%) on average, and by up to 0.08 eV (20%) for a charged dopant in GaAs. In 5, a longer line changed it by 0.016 eV (1%) on average. In 29 random cases, two searches from different seeds, one twice as wide and neither with exchanges of atoms, gave main values within 0.05 eV in 25. For a vacancy and an interstitial in SiC they differed by 0.6 and 0.7 eV (19 and 66%). In 6 cases the energy at some charge differed by over 0.1 eV, so the other charges and the levels are less sure. On 67 bindings in 14 semiconductors, r²SCAN in VASP differed by 0.024 eV (2%) on average, and at most by 0.18 eV (43%), for Cu in InP. That leaves out five in which VASP ended in another spin state, and those in which it gave no value. In 58 tests of r²SCAN, PBEsol and RPBE on small cells, these settings gave forces within 0.5% of those at 600 eV with the default cores.", "doubts": ["A charged defect's binding here includes the electrostatic potential of a charged line, which depends on the distance to the other core, and in a real crystal on its screening."], "charge": {"at_the_core": -1, "in_the_perfect_crystal": -1}, "binding_energy_eV": {"r²SCAN": 1.79, "HSE06": 1.82, "dielectric-dependent r²SCAN hybrid": 1.83}, "agreement": "All find attraction. They span 0.04 eV, or 2% of their mean size.", "by_charge": {"+3": {"r²SCAN at the core": "not calculated", "r²SCAN in the perfect crystal": "4 P at 2.31–2.33 Å, 0.0 μB, and metastable, as freeing carriers to a band gains 0.52 eV"}, "+2": {"r²SCAN at the core": "not calculated", "r²SCAN in the perfect crystal": "leaves holes in a band"}, "+1": {"r²SCAN at the core": "leaves holes in a band", "r²SCAN in the perfect crystal": "4 P at 2.31–2.33 Å, 0.0 μB"}, "0": {"r²SCAN at the core": "4 P at 2.34–2.38 Å, 1.0 μB", "r²SCAN in the perfect crystal": "4 P at 2.30–2.33 Å, 1.0 μB", "binding_eV": {"r²SCAN": 1.79, "HSE06": 1.83}}, "−1": {"r²SCAN at the core": "4 P at 2.34–2.37 Å, 0.0 μB", "r²SCAN in the perfect crystal": "4 P at 2.30 Å, 0.0 μB", "binding_eV": {"r²SCAN": 1.79, "HSE06": 1.82}}}, "charge_levels": {"about": "Transitions between the charges that count, in eV above the perfect crystal's valence edge, so with no shallow, hydrogen-like ones. HSE06 has only the charges that r²SCAN makes stable, or nearly so, in or near its gap, at the core or in the crystal. The core's are given only within the window in which the clean core stays neutral, as judged by the clean array's bands and by opening a bond to trap two carriers.", "r²SCAN": {"crystal's_gap": 1.42, "in_the_perfect_crystal": {"0/−1": 0.34}, "window": [0.15, 1.15], "at_the_core": {"0/−1": 0.34}, "binding_eV_with_the_Fermi_level_at_the_window's_ends": [1.79, 1.79]}, "HSE06": {"crystal's_gap": 1.96, "in_the_perfect_crystal": {"+1/0": 0.03, "0/−1": 0.5}, "window": [0.16, 1.68], "at_the_core": {"0/−1": 0.51}, "binding_eV_with_the_Fermi_level_at_the_window's_ends": [1.83, 1.82]}}, "by_place": {"about": "r²SCAN's binding at each unlike place that it relaxed, with the charge −1 there and in the perfect crystal.", "columns": ["x from the core's middle (Å)", "y", "the clean site's volume (% over the crystal's)", "nearest atoms", "binding (eV)"], "rows": [[0.3, 2.4, 7.0, "4 P at 2.34–2.37 Å", 1.79], [0.3, 2.5, 5.9, "4 P at 2.35–2.36 Å", 1.77], [-1.6, 0.0, 7.5, "4 P at 2.31–2.41 Å", 1.61], [1.4, 0.0, 7.2, "4 P at 2.30–2.40 Å", 1.47], [-6.5, -7.9, 0.0, "4 P at 2.30 Å", -0.01, "between the dislocations"], [0.9, -5.5, -3.3, "4 P at 2.28–2.29 Å", -0.74]]}, "structures_in_r²SCAN": {"about": "Of the main states. Atoms are given in Å from the guest, with z along the line, and at the core y normal to {111}. The crystal's nearest neighbours are 1.96 Å apart. A Löwdin charge depends on its basis, and suits only a comparison of the two places.", "clean_core": {"period_ang": 6.42, "in_6.42_ang_of_line": {"rings_of_3_4_5_or_7_atoms": {"5": 3}, "atoms_without_their_four_usual_neighbours": {"P bonded to 3 B and 1 P": 2}}, "shortest_and_longest_bonds_ang": {"B–P": [1.9, 2.08], "P–P": [2.35, 2.35]}, "least_and_greatest_bond_angle_deg": [92, 123]}, "at_the_core": {"ang_from_the_core's_middle": 2.5, "side": "away from the extra half-plane (stretched)", "clean_site's_Voronoi_volume_percent_over_the_crystal's": 7.0, "clean_site's_neighbours": {"P": 4}, "electron's_potential_energy_at_the_clean_site_over_the_far_atoms'_eV": -0.64, "nearest_atoms": "4 P at 2.34–2.37 Å", "ang_off_its_site": 0.18, "host_atoms_that_moved_over_0.3_bonds": 0, "Lowdin_charge_e": 1.36, "moment_added_to_the_cell_muB": 0.0, "charge_correction_eV": 0.1, "atoms": ["Cd 0.00 0.00 0.00", "P 1.28 -0.69 1.83", "P -2.18 -0.65 -0.56", "P 1.25 -0.65 -1.88", "P 0.09 2.35 -0.21", "B -2.85 0.13 1.13", "B 0.12 0.06 3.15", "B 1.36 -2.55 -1.39", "B -0.87 2.82 1.39", "P -1.85 -0.53 2.74", "B 0.08 0.07 -3.38", "B 3.01 0.13 -1.62", "B -2.12 -2.57 -0.85", "B 1.99 2.82 -0.09", "B 3.04 0.11 1.69", "B -0.88 2.83 -1.86", "B 1.31 -2.60 1.99"]}, "in_the_perfect_crystal": {"nearest_atoms": "4 P at 2.30 Å", "ang_off_its_site": 0.01, "host_atoms_that_moved_over_0.3_bonds": 0, "Lowdin_charge_e": 1.38, "moment_added_to_the_cell_muB": 0.0, "charge_correction_eV": 0.1, "atoms": ["Cd 0.00 0.00 0.00", "P 1.10 -0.78 -1.87", "P 1.10 -0.78 1.87", "P 0.01 2.30 0.00", "P -2.17 -0.78 0.00", "B 0.02 -0.02 -3.27", "B 0.02 -0.02 3.27", "B -2.85 -0.01 -1.64", "B -0.94 2.69 -1.64", "B -2.85 -0.01 1.64", "B -0.94 2.69 1.64", "B 1.90 2.69 0.00", "B -1.90 -2.69 0.00", "B 2.86 -0.01 -1.65", "B 2.86 -0.01 1.65", "B 0.97 -2.69 -1.65", "B 0.97 -2.69 1.65"]}}, "run_times": ["r²SCAN relaxation of the host alone in the dipole's cell, with a search for lower electronic states, in our DFT code (576 atoms): 23 s on one H100.", "a search of a defect's sites and shapes, with the learned potential PET-MAD, 2 runs (576 atoms): 304 to 412 s each on 16 vCPUs (AMD EPYC 9755).", "r²SCAN relaxation of the defect in the dipole's cell, with a search for lower electronic states, in our DFT code, 11 runs (576 atoms): 19 to 49 s each on one H100.", "relaxations with a learned potential, and not DFT, 8 runs (576 atoms): 3 to 9 s each on one shared H100.", "HSE06 single point of the defect in the dipole's cell, with a search for lower electronic states, in our DFT code, 2 runs (576 atoms): 33 to 36 s each on one H100.", "HSE06 single point of the host alone in the dipole's cell, with a search for lower electronic states, in our DFT code (576 atoms): 33 s on one H100.", "r²SCAN relaxation of carriers that the clean core traps, in the dipole's cell, with a search for lower electronic states, in our DFT code, 2 runs (576 atoms): 20 to 26 s each on one H100.", "HSE06 single point of carriers that the clean core traps, in the dipole's cell, with a search for lower electronic states, in our DFT code (576 atoms): 36 s on one H100.", "dielectric-dependent r²SCAN hybrid single point of the defect in the dipole's cell, with a search for lower electronic states, in our DFT code (576 atoms): 41 s on one H100.", "dielectric-dependent r²SCAN hybrid single point of the host alone in the dipole's cell, with a search for lower electronic states, in our DFT code (576 atoms): 44 s on one H100.", "r²SCAN relaxation of the host alone in the perfect supercell, with a search for lower electronic states, in our DFT code (576 atoms): 20 s on one H100.", "r²SCAN relaxation of the defect in the perfect supercell, with a search for lower electronic states, in our DFT code, 8 runs (576 atoms): 19 to 85 s each on one H100.", "HSE06 single point of the defect in the perfect supercell, with a search for lower electronic states, in our DFT code, 4 runs (576 atoms): 32 to 131 s each on one H100.", "HSE06 single point of the host alone in the perfect supercell, with a search for lower electronic states, in our DFT code (576 atoms): 32 s on one H100.", "dielectric-dependent r²SCAN hybrid single point of the defect in the perfect supercell, with a search for lower electronic states, in our DFT code (576 atoms): 41 s on one H100.", "dielectric-dependent r²SCAN hybrid single point of the host alone in the perfect supercell, with a search for lower electronic states, in our DFT code (576 atoms): 41 s on one H100."]}